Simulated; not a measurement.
{"formula": "CsCa(NO2)3", "space_group": "R3", "property": "Seebeck coefficient against doping and temperature", "of": {"carriers": "electrons"}, "method": {"name": "Boltzmann equation at a constant relaxation time, on r²SCAN's bands with spin–orbit coupling", "program": "The DFT code and BoltzTraP2 26.3.1", "known_error": "In our only tests with gaps over 1 eV in r²SCAN, on three oxides and TiCoSb, whose gaps reach 2.2 eV, it fell short of all 14 measured coefficients, typically by a third."}, "notes": ["BoltzTraP2 interpolated the bands from 49 k-points that symmetry leaves distinct, and misses further points near the edges by about 1 meV.", "Each mass is that of one parabolic band with as many electrons and the same conductivity or Seebeck coefficient.", "The values without an axis are for grains of all orientations side by side.", "While one sign of carrier conducts, the coefficient depends on how the relaxation time changes with energy, and not on its length. The second set of values has scattering in proportion to the density of states, which in doped crystals missed measurements by more, nearly always falling short, and sometimes had the wrong sign.", "Doping only moves the Fermi level in the static crystal's bands, which is crude at 10²¹ per cm³. Phonon drag and polarons are left out, and whether the crystal can be so doped or so heated isn't calculated.", "The remaining notes are on the crystal's structure and ground state.", "The gap in r²SCAN is typically 20 to 30% too narrow, by our tests."], "caution": "Some of these results are doubtful; see the notes after them.", "structure": {"cell": {"a": 7.803, "c": 9.616}, "sites": [["Cs", "3a", 0, 0, 0], ["Ca", "3a", 0, 0, 0.4661], ["N", "9b", 0.1744, 0.7939, 0.3122], ["O", "9b", 0.0088, 0.7756, 0.2835], ["O", "9b", 0.104, 0.3608, 0.4178]], "relaxed_in": "r²SCAN", "starting_structure": "a calculated one from the Materials Project"}, "values": {"net_doping_per_cm3": [1e+18, 1e+19, 1e+20, 1e+21], "seebeck_coefficient_microvolt_per_K": {"300 K": [-756, -558, -360, -169], "600 K": [-826, -628, -430, -232], "900 K": [-856, -658, -460, -260]}, "seebeck_coefficient_with_scattering_by_density_of_states_microvolt_per_K": {"300 K": [-695, -497, -300, -112], "600 K": [-783, -585, -386, -190], "900 K": [-825, -626, -428, -229]}, "seebeck_coefficient_by_axis_microvolt_per_K": {"a": {"300 K": [-755, -557, -359, -168], "600 K": [-825, -626, -428, -230], "900 K": [-854, -656, -458, -258]}, "c": {"300 K": [-758, -560, -362, -172], "600 K": [-831, -632, -434, -237], "900 K": [-861, -662, -464, -265]}}, "conductivity_over_relaxation_time_1e18_per_ohm_m_s": {"300 K": [0.0044, 0.044, 0.43, 3.7], "600 K": [0.0021, 0.021, 0.21, 2.0], "900 K": [0.0013, 0.013, 0.13, 1.2]}, "conductivity_over_relaxation_time_by_axis_1e18_per_ohm_m_s": {"a": {"300 K": [0.0047, 0.047, 0.46, 3.9], "600 K": [0.0023, 0.023, 0.22, 2.1], "900 K": [0.0014, 0.014, 0.14, 1.3]}, "c": {"300 K": [0.0038, 0.038, 0.37, 3.2], "600 K": [0.0019, 0.019, 0.19, 1.7], "900 K": [0.0012, 0.012, 0.12, 1.1]}}, "fermi_level_above_the_conduction_band_bottom_eV": {"300 K": [-0.17, -0.11, -0.05, 0.01], "600 K": [-0.41, -0.29, -0.17, -0.05], "900 K": [-0.67, -0.49, -0.31, -0.13]}, "conductivity_mass_in_electron_masses": {"300 K": [6.4, 6.5, 6.6, 7.6], "600 K": [13, 13, 13, 14], "900 K": [21, 21, 21, 23]}, "seebeck_mass_in_electron_masses": {"300 K": [7.7, 7.7, 7.6, 7.3], "600 K": [6.6, 6.6, 6.6, 6.3], "900 K": [5.5, 5.5, 5.5, 5.3]}, "highest_power_factor_over_relaxation_time_1e10_W_per_m_K2_s": {"300 K": 11, "600 K": 11, "900 K": 8.4}, "doping_at_that_power_factor_per_cm3": {"300 K": 8e+20, "600 K": 1e+21, "900 K": 1e+21}, "seebeck_coefficient_at_that_power_factor_microvolt_per_K": {"300 K": -185, "600 K": -232, "900 K": -260}, "gap_of_these_bands_eV": 3.11}, "ground_state": {"method": "r²SCAN", "program": "dft", "energy_above_hull_meV_per_atom": 108, "magnetic_order": "none"}, "notes_on_the_results": {"notes": ["The electrons are so heavy that they may hop rather than move in bands, which the calculation assumes.", "The bands have a gap of 3.11 eV, against a gap of 3.11 eV without spin–orbit coupling.", "Within 0.3 eV of their bottom, the conduction bands have minima at the zone-boundary point k = (0.5, 0, 0.5) (3 valleys), at a point near k = (0.42, −0.24, 0.57) (6 valleys, 0.13 eV higher) and at the zone-boundary point k = (0, 0.5, 1) (3 valleys, 0.18 eV higher). Here k is in the reciprocal axes of the conventional cell. Valleys with a barrier of under 15 meV between them count as one.", "The highest power factor is sought among the dopings of 10¹⁷ to 10²¹ per cm³ that give the coefficient the carriers' own sign, and leave the Fermi level within 0.5 eV of the gap. At 600 and 900 K it is still rising at one of those limits."]}, "run_times": {"this_property": ["r²SCAN+SOC single point with band energies, 2 runs (11 atoms, 54 k-points): 15 s (bands at 43 k-points) and 17 s (bands at 46 k-points) on 16 vCPUs (Intel Xeon).", "BoltzTraP2, band interpolation and Boltzmann transport (11 atoms, 18 bands, 49 irreducible k-points): 9 s on 4 vCPUs (AMD EPYC).", "BoltzTraP2, band interpolation and search for valleys (11 atoms, 18 bands, 49 irreducible k-points): 3 s on 4 vCPUs (AMD EPYC).", "Together these used 9.3 vCPU-minutes."]}}